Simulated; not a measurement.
{"formula": "Cr7TiO12", "space_group": "P1", "property": "orbital make-up of the electronic states", "method": {"name": "r²SCAN+U (U = 1 eV on Cr and 1.4 eV on Ti), with Löwdin's projections of the states", "program": "our DFT code", "known_error": "In our tests on eleven compounds of Cr to Ni, VASP's U, which acts on other orbitals than our DFT code's, gave the d states 1 to 9 points more of the valence edge, in one made the lowest empty state another band's, and moved the d states' centre up by up to 0.4 eV and the anion's p down by up to 0.6 in the five where those were compared, while another choice of orbitals often changes a share by 10 to 60% of itself."}, "notes": ["Our DFT code projects the states on free atoms' orbitals, made orthogonal by Löwdin's method, and our own script averages over energy, so counts and shares are approximate.", "A shell's centre is the mean energy of the middle 80% of its filled states, over all its element's atoms, and its marks are the means around their 10% and 90% points. Its count includes its share of the bonds, so a formally empty shell has one too.", "What a shell has below the lowest energy that is counted, as in the 2s bands of N, O and F, is left out, so its count can be short.", "Energies are from the valence-band top, and states are counted down to −12 eV. A shell may have gaps between its marks, so its centre is a mean and needn't be a level. Weight in a distant band can pull a mark far out, and the centre too.", "The U lowers the filled states of the shell that it acts on and raises the empty ones, so these figures depend on its size.", "The shares of the highest filled and the lowest empty state are means over any states that are degenerate with them. Those within 0.3 eV can differ, since a flatter band nearby can outweigh that state.", "The rest of the states lies in shells that aren't named, such as most elements' outer s, or in no orbital, as between the atoms. Most metals' empty p shells aren't projected on, so their neighbours' counts and shares take in part of that weight.", "The remaining notes are on the crystal's structure and ground state.", "In our tests on oxides, the gap in r²SCAN with a U missed measured ones by 0.5 eV on average, and was about as often too wide as too narrow.", "r²SCAN+U can choose the wrong magnetic order, or give one to a crystal that really has none."], "caution": "The crystal's structure or ground state is in some doubt; see the notes after the results.", "structure": {"cell": {"a": 4.989, "b": 5.392, "c": 7.365, "alpha": 96.07, "beta": 90.32, "gamma": 89.75}, "sites": [["Cr", "1a", 0, 0, 0], ["Cr", "1a", -0.0031, 0.0021, 0.5013], ["Cr", "1a", -0.0023, 0.3894, 0.8035], ["Cr", "1a", 0.4969, 0.8925, 0.3081], ["Cr", "1a", 0.4992, 0.8928, 0.8061], ["Cr", "1a", 0.4969, 0.5022, 0.5052], ["Cr", "1a", 0.4992, 0.5024, 0.9975], ["Ti", "1a", -0.0061, 0.3968, 0.2977], ["O", "1a", 0.1597, 0.3455, 0.0487], ["O", "1a", 0.1511, 0.0426, 0.7494], ["O", "1a", 0.1974, 0.7013, 0.4055], ["O", "1a", 0.3021, 0.1981, 0.4046], ["O", "1a", 0.3452, 0.5451, 0.7507], ["O", "1a", 0.3472, 0.8487, 0.0558], ["O", "1a", 0.652, 0.8481, 0.5572], ["O", "1a", 0.6459, 0.543, 0.2518], ["O", "1a", 0.6945, 0.1965, 0.9031], ["O", "1a", 0.8049, 0.6957, 0.903], ["O", "1a", 0.8412, 0.3464, 0.5589], ["O", "1a", 0.8473, 0.0327, 0.2482]], "relaxed_in": "r²SCAN+U (U = 1 eV on Cr and 1.4 eV on Ti)", "starting_structure": "a calculated one from the Materials Project"}, "values": {"filled_shells": {"Cr 3d": {"electrons_per_atom": 4.1, "centre_eV": -3.92, "lower_mark_eV": -7.1, "upper_mark_eV": -2.0}, "Ti 3d": {"electrons_per_atom": 2.1, "centre_eV": -3.59, "lower_mark_eV": -7.2, "upper_mark_eV": 0.0}, "O 2p": {"electrons_per_atom": 5.0, "centre_eV": -5.38, "lower_mark_eV": -7.4, "upper_mark_eV": -3.0}}, "shares_within_0.3_eV_of_the_valence_band_top_percent": {"Ti 3d": 74, "O 2p": 12, "Cr 3d": 12, "the rest": 2}, "shares_within_0.3_eV_of_the_conduction_band_bottom_percent": {"Cr 3d": 64, "Ti 3d": 18, "O 2p": 10, "the rest": 8}, "shares_of_the_highest_filled_state_percent": {"Ti 3d": 75, "O 2p": 14, "Cr 3d": 9, "the rest": 2}, "shares_of_the_lowest_empty_state_percent": {"Cr 3d": 56, "Ti 3d": 31, "O 2p": 7, "the rest": 6}, "other_spins_edge_below_the_valence_band_top_eV": 1.72, "other_spins_edge_above_the_conduction_band_bottom_eV": 0.13, "top_and_bottom_have_opposite_spins": false}, "ground_state": {"method": "r²SCAN+U", "program": "our DFT code", "energy_above_hull_meV_per_atom": 11, "magnetic_order": "ferrimagnetic"}, "notes_on_the_results": {"notes": ["The remaining notes are on the crystal's structure and ground state.", "The lowest calculated mixture of competing phases rests on the fitted energy of Cr, with which that metal's compounds are usually off by 0.1 eV for each of its atoms, and seldom by over 0.3. Alloys and other metal-rich compounds of Cr are left out in r²SCAN+U, and one of them might lower the mixture.", "The electrons with a U may settle in several states, and this is the lowest that a search found in this cell."]}, "run_times": {"this_property": ["Our DFT code, r²SCAN+U single point with density of states (20 atoms, 100 k-points, 968-point k-mesh for the density of states, spin-polarised): 4.7 min on 16 vCPUs (AMD EPYC)."]}}